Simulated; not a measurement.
{"formula": "MgTi2O5", "space_group": "P2_1", "property": "orbital make-up of the electronic states", "method": {"name": "r²SCAN, with Löwdin's projections of the states", "program": "our DFT code", "known_error": "In our tests on 61 crystals, our DFT code and VASP agreed within 0.05 eV on a centre and 1 point on a share nine times in ten, but another choice of orbitals often changes a share by 10 to 60% of itself, and typically moves a centre by 0.1 eV, or by 0.3 for an early metal's d and 0.7 for a metal's p."}, "notes": ["Our DFT code projects the states on free atoms' orbitals, made orthogonal by Löwdin's method, and our own script averages over energy, so counts and shares are approximate.", "A shell's centre is the mean energy of the middle 80% of its filled states, over all its element's atoms, and its marks are the means around their 10% and 90% points. Its count includes its share of the bonds, so a formally empty shell has one too.", "What a shell has below the lowest energy that is counted, as in the 2s bands of N, O and F, is left out, so its count can be short.", "Energies are from the valence-band top, and states are counted down to −12 eV. A shell may have gaps between its marks, so its centre is a mean and needn't be a level. Weight in a distant band can pull a mark far out, and the centre too.", "The shares of the highest filled and the lowest empty state are means over any states that are degenerate with them. Those within 0.3 eV can differ, since a flatter band nearby can outweigh that state.", "The rest of the states lies in shells that aren't named, such as most elements' outer s, or in no orbital, as between the atoms. Most metals' empty p shells aren't projected on, so their neighbours' counts and shares take in part of that weight.", "The remaining notes are on the crystal's structure and ground state.", "In a wide-gap oxide of Ti, V, Nb, Ta, Mo or W, the gap in r²SCAN is typically 0 to 15% below the measured edge of absorption, by our tests."], "structure": {"cell": {"a": 5.215, "b": 9.976, "c": 10.534, "beta": 96.55}, "sites": [["Mg", "2a", 0.0117, 0.0009, 0.3967], ["Mg", "2a", 0.2316, 0.817, 0.9525], ["Mg", "2a", 0.3398, 1, 0.7331], ["Ti", "2a", 0.1024, 0.3174, 0.3765], ["Ti", "2a", 0.1094, 0.6823, 0.3776], ["Ti", "2a", 0.2237, 0.1882, 0.9571], ["Ti", "2a", 0.3194, 0.4984, 0.9359], ["Ti", "2a", 0.4449, 0.3125, 0.711], ["Ti", "2a", 0.4452, 0.6927, 0.7101], ["O", "2a", 0.0289, 0.0034, 0.5911], ["O", "2a", 0.0713, 0.6267, 0.9827], ["O", "2a", 0.0979, 0.3662, 0.9835], ["O", "2a", 0.1387, 0.1807, 0.7741], ["O", "2a", 0.1482, 0.8183, 0.7633], ["O", "2a", 0.1795, 0.3147, 0.5664], ["O", "2a", 0.1919, 0.6857, 0.5622], ["O", "2a", 0.2603, 0.1397, 0.3515], ["O", "2a", 0.2624, 0.8644, 0.3486], ["O", "2a", 0.2878, 0.5032, 0.7497], ["O", "2a", 0.4044, 0.3659, 0.3159], ["O", "2a", 0.4051, 0.0079, 0.9306], ["O", "2a", 0.4137, 0.6377, 0.3186], ["O", "2a", 0.4787, 0.1816, 0.1059], ["O", "2a", 0.4902, 0.8202, 0.1088]], "relaxed_in": "r²SCAN", "starting_structure": "a calculated one from the Materials Project"}, "values": {"filled_shells": {"Ti 3d": {"electrons_per_atom": 1.9, "centre_eV": -2.95, "lower_mark_eV": -4.2, "upper_mark_eV": -1.1}, "O 2p": {"electrons_per_atom": 5.0, "centre_eV": -2.11, "lower_mark_eV": -4.0, "upper_mark_eV": -0.5}}, "shares_within_0.3_eV_of_the_valence_band_top_percent": {"O 2p": 96, "Ti 3d": 2, "the rest": 2}, "shares_within_0.3_eV_of_the_conduction_band_bottom_percent": {"Ti 3d": 92, "O 2p": 7, "the rest": 1}, "shares_of_the_highest_filled_state_percent": {"O 2p": 96, "Ti 3d": 3, "the rest": 1}, "shares_of_the_lowest_empty_state_percent": {"Ti 3d": 92, "O 2p": 6, "the rest": 1}}, "ground_state": {"method": "r²SCAN", "program": "our DFT code", "energy_above_hull_meV_per_atom": 0, "magnetic_order": "none"}, "run_times": {"this_property": ["Our DFT code, r²SCAN single point with density of states (48 atoms, 45 k-points, 396-point k-mesh for the density of states): 5.4 min on 16 vCPUs (AMD EPYC)."]}}